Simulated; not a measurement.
{"formula": "Ba2Pd5Ga4", "space_group": "Fmmm", "property": "optical response and colour of a metal", "method": {"name": "r²SCAN", "program": "dft", "known_error": "In our tests on 21 metals, its reflectance near 633 nm missed the measured one by 4 percentage points in the median, but by 19 to 28 in copper, TiN and AuAl₂, and in an earlier test by 38 in VN."}, "notes": ["The spectrum is that of independent particles, without local fields or spin–orbit coupling. The free electrons' damping isn't calculated, but taken as 0.1 eV. The transitions between bands are smeared by 0.1 eV, and their lifetimes, which would smooth peaks and dips, are left out.", "A reflectance is a flat surface's at normal incidence, and the colour is that of its mirror reflection in daylight. They and ε are means over polarisations. The film is free-standing and has that mean ε, and the sunlight is AM1.5G. The sphere is far smaller than the wavelength, and a value for a range is a mean over photon energy. The dip is the lowest clear local minimum from 390 to 750 nm, and its place is only rough.", "The lowest plasmon is taken as the first energy at which ε₁ rises through zero with an ε₂ under 2, or under 5 if that zero is sharp. The strongest peak of energy loss can lie far higher. Over 8 eV ε₁ often grazes zero, so the plasmon can be many eV wide, and another zero could have counted. Its energy hasn't been tested against measurement."], "values": {"unscreened_plasma_energy_of_free_electrons_eV": 2.6, "least_unscreened_plasma_energy_over_polarisations_eV": 2.29, "polarisation_of_plasmon_and_onset": "along c", "lowest_plasmon_eV": 11.06, "interband_onset_eV": null, "reflectance_percent": {"450 nm": 40, "550 nm": 58, "633 nm": 63, "650 nm": 63}, "permittivity_at_633_nm": {"ε1": -7.0, "ε2": 12}, "dip_in_reflectance": {"wavelength_nm": 420, "reflectance_percent": 34}, "interband_ε2": {"0.5 eV": 81, "0.75 eV": 75, "1 eV": 44, "1.25 eV": 25, "1.5 eV": 16, "2 eV": 11, "3 eV": 7.7, "5 eV": 5.4}, "plasmonic_quality_−ε1/ε2_at_633_nm": 0.59, "colour_CIELAB": {"L*": 80, "a*": -2, "b*": 17, "C*": 17}, "sunlight_absorbed_by_an_opaque_piece_percent": 40, "daylight_through_a_10_nm_film_percent": 43, "width_of_hyperbolic_range_eV": 0.0, "absorption_of_a_small_sphere_in_water_um2_per_um3": {"400 to 700 nm": 26, "700 to 1350 nm": 5.6}, "mean_interband_ε2_from_800_to_2500_nm": 46}, "structure": {"cell": {"a": 5.855, "b": 10.338, "c": 15.125}, "sites": [["Ba", "8i", 0, 0, 0.3653], ["Pd", "4a", 0, 0, 0], ["Pd", "8e", 0.25, 0.25, 0], ["Pd", "8f", 0.25, 0.25, 0.25], ["Ga", "16m", 0, 0.1632, 0.1271]], "relaxed_in": "r²SCAN", "starting_structure": "a calculated one from the Alexandria database"}, "ground_state": {"method": "r²SCAN", "program": "dft", "energy_above_hull_meV_per_atom": 26, "magnetic_order": "none"}, "notes_on_the_results": {"notes": ["The free electrons' plasma energy is 2.60 eV (2.4 along a, 2.3 along b and 3.1 along c). The plasmon is given for light polarised along c, where the crystal conducts best. That polarisation's ε₁ first rises through zero at 0.47 eV, but with an ε₂ of 150 that is too damped to count as a plasmon. The lowest zero that is sharp, or has little loss, is the plasmon at 11.06 eV.", "Up to 8 eV, the mean ε₂ of the transitions between bands has a local peak of 8.7 at 3.3 eV. For light polarised along c, the ε₂ of the transitions between bands is already over 1 at 0.3 eV, the lowest energy that is looked at, so no onset is given. A clear window, in which it stays under 1 just above the plasmon, is looked for only where the plasmon lies under 5 eV.", "At 633 nm, by axis, ε is −0.75 + 15i along a, −2.5 + 14i along b and −18 + 6.4i along c. Depending on the polarisation, it reflects 50% along a, 52% along b and 86% along c, a contrast of 36 points.", "Between 0.5 and 5 eV, a small sphere of it in water absorbs with its most prominent peak at 2.68 eV, where its cross-section for each volume is 46 μm² per μm³ and ε is −3.7 + 3.3i for the polarisation that absorbs most. By 5 eV that cross-section has risen further, to 74. The sphere's plasmon needs ε₁ near −3.5 and a small ε₂.", "From 6.76 eV to 8 eV, the highest that is looked at, ε₁ is negative for one polarisation and positive for another, and that is the widest of several such stretches. But to count as hyperbolic it has to be larger in size than ε₂ in both, and no such range is 0.05 eV wide. Within that stretch it comes nearest at 7.00 eV, where ε is −0.40 + 3.7i along a, 0.23 + 3.6i along b and −0.63 + 3.3i along c."]}, "run_times": {"this_property": ["r²SCAN single point with independent-particle optics (11 atoms, 240 k-points, 120-point k-mesh for the optics, 184 bands, k·p interpolation between the k-points): 2.4 min on 4 vCPUs (AMD EPYC)."]}}